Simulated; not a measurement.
{"title": "Selective deposition: Hf(OtBu)₄ [tetrakis(tert-butoxo)hafnium] on a layer of the inhibitor SiMe₃(NMe₂) [(dimethylamino)trimethylsilane] on amorphous SiO₂ with 4.1 OH per nm²", "layer": {"each_molecule_binds_by": "SiMe₃(NMe₂) + H* → SiC₃H₉* + C₂H₇N", "molecules_in_the_full_cell": 4, "molecules_per_nm2": 2.8, "note": "The layer is taken as given here, whether or not it would form and last at a process's temperature."}, "notation": "A star marks what is bound to the surface, and an inhibitor's group is written as its formula in square brackets.", "series": [{"series": "Selective deposition: Hf(OtBu)₄ [tetrakis(tert-butoxo)hafnium] on a layer of SiMe₃(NMe₂) [(dimethylamino)trimethylsilane] on each surface", "what_changes": "the surface"}, {"series": "Selective deposition: each precursor on a layer of SiMe₃(NMe₂) [(dimethylamino)trimethylsilane] on amorphous SiO₂ with 4.1 OH per nm²", "what_changes": "the precursor"}, {"series": "Selective deposition: Hf(OtBu)₄ [tetrakis(tert-butoxo)hafnium] on a layer of each inhibitor on amorphous SiO₂ with 4.1 OH per nm²", "what_changes": "the inhibitor"}], "method": {"slab": "The slab was cut from a glass that the learned potential PET-MAD-S 1.6 quenched from the melt, and that r²SCAN+rVV10 relaxed to zero stress. Its lower part is held, and the cut bonds there are capped with H or OH. That potential chose which silanols to condense, and annealed the top, and r²SCAN+rVV10 then chose among several forms. Learned potentials proposed the layer's packing. For this record DFT relaxed all but the 34 held atoms of the slab's 149 (Si₃₃C₁₂H₄₄O₆₀), in a periodic cell of 12.05 by 12.04 Å at 91° (1.45 nm²) that is 35 Å high. Those atoms and that height are the full layer's.", "dft": "Plane-wave PAW DFT, with a cutoff of 540 eV (around which the plane waves fade out), the Γ point alone, Gaussian smearing of 0.01 eV and a dipole correction. Each gas is one molecule in a box, at the same cutoff. Structures were converged on r²SCAN+rVV10's own forces, to 0.05 eV/Å, or at worst 0.1, unless a doubt says otherwise, by our optimiser, in which a learned potential only chooses the next point. Each energy is then a single point with a search for lower electronic states, magnetic ones included. The values in HSE06-D3(BJ), optB88-vdW, rev-vdW-DF2 and ωB97M-V are such single points on r²SCAN+rVV10's structures, and not those methods' own minima or saddles.", "search": "The structures were proposed by the potential PET-MAD (PET-MAD-S 1.6, learned from r²SCAN without spin), with D3(BJ) added. For binding, the whole precursor was dropped on the layer from up to 28 starts, and the lowest were briefly annealed with the layer. A reaction's own start counts as bound too, unless the potential's way in to it has a hump that would hinder it. A lower start behind such a hump is noted, or listed as a reaction if it binds by over 1.8 eV. Each search's energies count from the lowest, in DFT, of a few forms of the layer alone, among them any lower one that it had itself made. These reactions were searched, unless a note says otherwise: up to three sorts with the face itself, at the roomiest places that the layer leaves, and the likeliest of a few sorts of attack on the inhibitor. For each, the precursor was lowered into the layer from up to 28 starts, held with its bonds half made, and annealed. The lowest structures were climbed to saddles, or scanned along those bonds. Where the top was low, the precursor was also drawn back out by stages, to look for a higher point on its way in. DFT then converged the best path's top and its products, but didn't follow the path between them. A saddle has a negative curvature in DFT along the reacting bonds, and may have soft unstable motions besides. Where none was reached, the top is a structure that springs held, without the springs' energy, which can lie above or below the true saddle. Where the way in has a top too, the values are for the one whose free energy at 500 K is estimated to be higher, and each rate takes whichever is higher by its own method and temperature. A second learned potential also annealed some of the best structures, and its structure is used where DFT found that clearly lower. A lower pose or path, or another reaction altogether, may exist.", "states": "All of these are r²SCAN+rVV10's, unless a key names another method. An atom's number is its place in the cell, and a bonded neighbour is any atom within about 1.3 times the sum of the covalent radii, which at a saddle can be a mere contact. Energies count from the surface before the step, with any arriving gas far away. A slab's gap and edges are those of the whole thin slab at its k-points, surface states and underside included, so they aren't the material's own. The dipole is the whole cell's, and is positive where its positive end is on top. The room above a site is the mean distance to the inhibitors' nearest heavy atom from points 1.5, 3 and 4.5 Å above it, each counted up to 6 Å. Positions are those of the precursor and the atoms that hold it, with the vacuum along +z.", "rates": "Rates are by transition-state theory, from each named method's energies on r²SCAN+rVV10's structures, with a value for each temperature. The spread is the range of the methods' logarithms. rev-vdW-DF2 and optB88-vdW are close kin, so their agreement shows little. Gases are ideal, with their translation, rigid rotation, symmetry number and spin. Calculated vibrations are r²SCAN+rVV10's harmonic ones, of the whole molecule and of the surface's light atoms that it engages. A small imaginary one counts as real, and any under 50 cm⁻¹ is raised to that. Estimated vibrations come from a rule of ours, which turns a gas's rigid motions into soft vibrations and is fitted to calculated ones, so their prefactors are only typical ones. On 919 calculated states, most of them outside that fit, it misses the free energy's thermal part by 12% on average (about 13-fold in a rate at 280 °C), and by far more with bulky ligands, so it's shifted to match a like calculated state where there is one. For a bulky precursor that is bonded or reacting on an insulator's layer, that shift instead comes from fits of ours to how tightly its structure is held, made on about 4,000 calculated states. With each face left out in turn, they miss those states' thermal part by 5% on average (about threefold in a rate at 250 °C). They're less sure in the most crowded states, and at a top that is no saddle. Every site is taken to cover 0.2 nm², to match the calculated one, to ignore its neighbours and to trap each molecule that strikes it while it's empty. Desorption follows from that by detailed balance. “At once” marks a constant over kT/h, about 10¹³ s⁻¹, where this theory fails and no spread is given. A reaction's rate is how fast an unreacted site is converted for good, if that were its only reaction. A product can fall back until its by-product leaves, or until a further step uses it up, which is assumed to take a second. Only the time that a site spends unreacted is counted, so a rate can exceed that step's. The rate includes the wait for a molecule, so it can't exceed the collisions, and methods that all reach that limit may still differ on the barrier. Tunnelling, other conformers and a weakly bound molecule's free gliding are left out, so the spread isn't the whole error. These are single steps on an ideal face, and not rates of growth."}, "known_errors": ["This method's transition states missed our check against measurements: r²SCAN+rVV10 put 18 of 19, mostly of small molecules on silicon and metals, lower against the gas than experiments do, and was off by 0.38 eV on average (76% of their mean size, or 3.7 decades in a rate at 250 °C), and rev-vdW-DF2 by 0.30 eV (59%). A second check judged r²SCAN+rVV10's mean errors by pass marks that we fixed beforehand. Its measurements are mostly of small molecules, and its desorptions mostly of weakly bound ones, near 200 K. The 55 free-energy barriers to desorption from metals were 22% off, mostly too high, which passes, but is no better than guessing one value for all (rev-vdW-DF2 was 30% off, mostly too low, and misses). Without Au and Ag r²SCAN+rVV10's error is 32%, which would miss. The 31 on bare oxides and graphite were 18% off, which passes (rev-vdW-DF2 was 29% off, and misses). The 20 prefactors of desorption were 1.5 decades off, mostly too high, which only just passes, but is no better than guessing one value for all. The 16 free-energy barriers to a first reaction on metals were 26% off, mostly too low, which misses (rev-vdW-DF2 was 26% off, mostly too low, and misses). The 14 free-energy barriers to a layer's decomposition on metals were 51% off, mostly too high, which misses, and is no better than guessing one value for all (rev-vdW-DF2 was 50% off, and misses). The worst was four times too high, in a perfect layer that left its fragments no free site, and 3 more layers gave no value. The 10 chances that a precursor reacts at a collision were 4.2 decades off, too high in 8, which misses, and is no better than guessing one value for all (rev-vdW-DF2 was 4.0 decades off, too high in 8, and misses). About half of those references are our estimates from the dose that saturates a face, whereas the calculation is for its best site. The 12 chances that H₂ or CH₄ reacts at a collision with a metal were 1.6 decades off, too high in 12, which passes (rev-vdW-DF2 was 1.0 decades off, too high in 10, and passes). The 43 full layers' densities were 27% off, which misses. On metals the outcome was right for 42 of 43 molecules that react on heating, and 18 of 27 that leave whole, which misses. Another 5 of its slowest cases hadn't ended. No rate was checked for a precursor of Mo, Ru or Hf, on a native oxide, or for any precursor on a layer.", "The layer is one packing in a small periodic cell, on an ideal slab, and a missing molecule repeats in every cell. A real layer has a range of gaps, and boundaries and dirt, and can spread aside to make room. A co-reactant can also change it, as by hydrolysing a silane's remaining ligands. So these numbers don't say whether a real film grows. No barrier in a layer has been checked against a measurement.", "Forty cases on layers were searched again, from another seed and with twice the effort. In r²SCAN+rVV10, 76 bound states moved by 0.06 eV on average (5% of the binding), and three were lower by 0.2 to 0.9 eV. 126 reactions' tops moved by 0.15 eV (13% of their mean distance from the gas's level): 12 were lower by 0.2 to 1.3 eV, and 14 higher by 0.2 to 1.0. So the fastest rate at 250 °C moved over a hundredfold on 17 of 75 faces. Both searches share their potentials and their rules for sites, and can miss the same path.", "Outside the rates, energies are electronic ones, extrapolated to no smearing, with no zero-point, thermal or entropy terms and no spin–orbit coupling. They hold for this slab and coverage, and the slab's size wasn't varied for this case.", "These are calculated steps on ideal slabs, and no forecast of whether or where a film grows, even where the methods agree. A rule that we built on such steps called 22 of 50 published cases of selective deposition rightly (44%), where always saying “no selectivity” gets 25.", "The SiO₂ slab isn't in its lowest form. The values here count from the slab as it was prepared, unless they say otherwise."], "doubts": ["This is one patch of 1.5 nm² of one glass, whose sites differ from each other and from other patches'. It has strained small rings, and hollows about 5 Å deep."], "on_the_full_layer": {"the_layer_alone": {"room_above_the_roomiest_site_Å": 3.2, "gap_eV": {"r²SCAN+rVV10": 5.7, "HSE06-D3(BJ)": 6.59}, "band_edges_from_the_vacuum_eV": {"r²SCAN+rVV10": {"highest_filled": -6.93, "lowest_empty": -1.22}, "HSE06-D3(BJ)": {"highest_filled": -7.57, "lowest_empty": -0.97}}, "dipole_e_Å": 0.06}, "binding": {"value": {"quantity": "adsorption energy of the whole precursor, which is negative where it binds", "eV": {"r²SCAN+rVV10": -0.82, "HSE06-D3(BJ)": -0.89, "optB88-vdW": -1.2, "rev-vdW-DF2": -0.74, "ωB97M-V": -0.94}, "agreement": "The slab's 5 methods with dispersion agree on the sign, and span 0.46 eV, or 56% of r²SCAN+rVV10's value."}, "held_by": "no bond or hydrogen bond, going by distances", "shortest_distances_Å": {"its H to an inhibitor's H": 2.26}, "height_of_its_Hf_above_the_undisturbed_layer's_highest_heavy_atom_Å": 3.2, "bader_charge_of_the_bound_molecule_e": 0.0}, "reactions": [{"sort": "exchange of its OtBu with the face's O–H", "equation": "O–H* + Hf(OtBu)₄ → O–Hf(OtBu)₃* + tBuOH"}, {"sort": "an attack across the Si–O bond that anchors the inhibitor", "equation": "O–[C₃H₉Si]* + Hf(OtBu)₄ → O–Hf(OtBu)₃* + [C₃H₉Si]OtBu"}], "rates": {"celsius": [150, 250, 350], "gas_pressure_Pa": 10, "log10_collisions_with_a_site_per_second": [4.1, 4.0, 4.0], "the_whole_molecule": {"vibrations": "estimated", "entropy_of_adsorption_J_per_mol_K_at_250_C_and_1_bar": -249, "desorption": {"log10_rate_constant_per_second": {"r²SCAN+rVV10": [12.4, "at once", "at once"], "rev-vdW-DF2": ["at once", "at once", "at once"], "optB88-vdW": [7.8, 10.3, 12.0], "HSE06-D3(BJ)": [11.5, "at once", "at once"], "ωB97M-V": [11.0, 12.9, "at once"]}}, "log10_share_of_sites_taken_if_it_did_not_react": {"r²SCAN+rVV10": [-8.4, -10.0, -11.1], "rev-vdW-DF2": [-9.2, -10.7, -11.7], "optB88-vdW": [-3.7, -6.3, -8.0], "HSE06-D3(BJ)": [-7.4, -9.3, -10.5], "ωB97M-V": [-6.9, -8.9, -10.2], "spread": [5.5, 4.4, 3.7]}}, "reactions": [{"equation": "O–H* + Hf(OtBu)₄ → O–Hf(OtBu)₃* + tBuOH"}, {"equation": "O–[C₃H₉Si]* + Hf(OtBu)₄ → O–Hf(OtBu)₃* + [C₃H₉Si]OtBu, where the inhibitor's group is in square brackets", "vibrations": "estimated", "over_its_transition_state_from_the_bound_molecule": {"log10_prefactor_per_second_at_250_C": 9.1, "log10_rate_constant_per_second": {"r²SCAN+rVV10": [-24.0, -17.7, -13.4], "rev-vdW-DF2": [-26.6, -19.8, -15.2], "optB88-vdW": [-24.5, -18.1, -13.7], "HSE06-D3(BJ)": [-26.5, -19.7, -15.1], "ωB97M-V": [-20.8, -15.1, -11.2], "spread": [5.8, 4.7, 4.0]}}, "log10_rate_per_site_per_second_if_it_were_the_only_reaction": {"r²SCAN+rVV10": [-32.4, -27.7, -24.5], "rev-vdW-DF2": [-35.9, -30.5, -26.9], "optB88-vdW": [-28.2, -24.4, -21.7], "HSE06-D3(BJ)": [-33.9, -29.0, -25.6], "ωB97M-V": [-27.8, -24.0, -21.4], "spread": [8.1, 6.5, 5.5]}}]}}, "on_the_layer_with_one_molecule_missing": {"the_layer_alone": {"room_above_the_roomiest_site_Å": 4.3, "gap_eV": {"r²SCAN+rVV10": 5.64, "HSE06-D3(BJ)": 6.53}, "band_edges_from_the_vacuum_eV": {"r²SCAN+rVV10": {"highest_filled": -7.07, "lowest_empty": -1.43}, "HSE06-D3(BJ)": {"highest_filled": -7.71, "lowest_empty": -1.18}}, "dipole_e_Å": -0.1}, "binding": {"value": {"quantity": "adsorption energy of the whole precursor, which is negative where it binds", "eV": {"r²SCAN+rVV10": -0.96, "HSE06-D3(BJ)": -1.01, "optB88-vdW": -1.38, "rev-vdW-DF2": -0.82, "ωB97M-V": -1.14}, "agreement": "The slab's 5 methods with dispersion agree on the sign, and span 0.56 eV, or 58% of r²SCAN+rVV10's value."}, "held_by": "no bond or hydrogen bond, going by distances", "shortest_distances_Å": {"its Hf to an inhibitor's H": 3.03}, "height_of_its_Hf_above_the_undisturbed_layer's_highest_heavy_atom_Å": 2.3, "bader_charge_of_the_bound_molecule_e": 0.02}, "reactions": [{"sort": "exchange of its OtBu with the face's O–H", "equation": "O–H* + Hf(OtBu)₄ → O–Hf(OtBu)₃* + tBuOH", "outcome": "DFT converged a saddle, which in the learned potential leads from the whole precursor to the products. On the way in between the inhibitors, the potential found no hump that lay above both its own top of the reaction and a level 1.1 eV under the gas.", "values": [{"quantity": "energy of the saddle, from the layer and the gas apart", "eV": {"r²SCAN+rVV10": -0.31, "HSE06-D3(BJ)": -0.22, "optB88-vdW": -0.72, "rev-vdW-DF2": -0.01, "ωB97M-V": -0.52}, "agreement": "The slab's 5 methods with dispersion agree on the sign, and span 0.71 eV, or 229% of r²SCAN+rVV10's value."}, {"quantity": "barrier, from the bound precursor to the saddle", "eV": {"r²SCAN+rVV10": 0.65, "HSE06-D3(BJ)": 0.79, "optB88-vdW": 0.66, "rev-vdW-DF2": 0.8, "ωB97M-V": 0.63}, "agreement": "The slab's 5 methods with dispersion span 0.17 eV, or 26% of r²SCAN+rVV10's value."}, {"quantity": "reaction energy with all the products on the surface, from the layer and the gas apart", "eV": {"r²SCAN+rVV10": -1.01, "HSE06-D3(BJ)": -0.95, "optB88-vdW": -1.39, "rev-vdW-DF2": -0.65, "ωB97M-V": -1.34}, "agreement": "The slab's 5 methods with dispersion agree on the sign, and span 0.74 eV, or 73% of r²SCAN+rVV10's value."}, {"quantity": "reaction energy with its last product in the gas, from the layer and the gas apart", "eV": {"r²SCAN+rVV10": -0.38, "HSE06-D3(BJ)": -0.43, "optB88-vdW": -0.67, "rev-vdW-DF2": -0.2, "ωB97M-V": -0.57}, "agreement": "The slab's 5 methods with dispersion agree on the sign, and span 0.47 eV, or 124% of r²SCAN+rVV10's value."}], "states": [{"state": "the reaction's top", "energy_eV": -0.31, "lengths_Å": {"H98–O143": 1.3, "Hf138–O97": 2.41, "O97–H98": 1.14, "Hf138–O143": 2.12}, "height_of_its_Hf_above_the_undisturbed_layer's_highest_heavy_atom_Å": 0.5, "bonded_neighbours_Å": {"O97": "H98 1.14, Si79 1.61, Hf138 2.41", "H98": "O97 1.14", "Hf138": "O171 1.92, O157 1.92, O185 1.94, O143 2.12, O97 2.41", "O143": "C140 1.44, Hf138 2.12"}, "bader_charges_e": {"O97": -1.53, "H98": 0.65, "Hf138": 2.66, "O143": -1.24}, "gap_eV": {"r²SCAN+rVV10": 4.75, "HSE06-D3(BJ)": 5.76}, "dipole_e_Å": 0.1}, {"state": "the products on the surface", "energy_eV": -1.01, "lengths_Å": {"H98–O143": 0.97, "Hf138–O97": 2.08, "O97–H98": 2.3, "Hf138–O143": 2.31}, "height_of_its_Hf_above_the_undisturbed_layer's_highest_heavy_atom_Å": 0.3, "bonded_neighbours_Å": {"O97": "Si79 1.59, Hf138 2.08", "H98": "O143 0.97", "Hf138": "O185 1.92, O157 1.95, O171 1.95, O97 2.08, O143 2.31", "O143": "H98 0.97, C140 1.47, Hf138 2.31"}, "bader_charges_e": {"O97": -1.56, "H98": 0.62, "Hf138": 2.68, "O143": -1.18}, "gap_eV": {"r²SCAN+rVV10": 4.66, "HSE06-D3(BJ)": 5.68}, "dipole_e_Å": 0.06}, {"state": "the surface without what leaves", "energy_eV": -0.38, "lengths_Å": {"Hf138–O97": 2.02}, "height_of_its_Hf_above_the_undisturbed_layer's_highest_heavy_atom_Å": 0.0, "bonded_neighbours_Å": {"O97": "Si79 1.60, Hf138 2.02", "Hf138": "O185 1.90, O157 1.91, O171 1.93, O97 2.02"}, "bader_charges_e": {"O97": -1.54, "Hf138": 2.64}, "gap_eV": {"r²SCAN+rVV10": 5.28, "HSE06-D3(BJ)": 6.3}, "dipole_e_Å": 0.25}], "positions_Å": {"the reaction's top": "Si79 11.32 6.60 15.13; O97 11.55 5.72 16.47; H98 10.79 5.20 17.14; Hf138 12.24 6.21 18.72; C139 8.73 3.44 18.71; C140 9.33 4.79 19.07; C141 9.56 4.86 20.57; C142 8.44 5.94 18.61; O143 10.59 4.91 18.39; H144 7.73 3.33 19.13; H145 8.66 3.31 17.63; H146 9.35 2.63 19.11; H147 10.19 4.03 20.89; H148 8.61 4.79 21.10; H149 10.05 5.79 20.86; H150 8.97 6.89 18.75; H151 7.52 5.98 19.18; H152 8.19 5.85 17.56; C153 9.67 8.82 20.59; C154 11.16 8.87 20.24; C155 12.00 8.60 21.48; C156 11.48 10.24 19.66; O157 11.44 7.87 19.27; H158 9.39 7.85 21.01; H159 9.43 9.59 21.32; H160 9.07 9.00 19.70; H161 11.82 9.35 22.25; H162 11.77 7.61 21.88; H163 13.06 8.61 21.22; H164 12.53 10.34 19.41; H165 10.89 10.42 18.76; H166 11.23 11.02 20.39; C167 14.12 5.56 22.31; C168 13.55 4.61 21.26; C169 14.68 3.96 20.46; C170 12.69 3.54 21.93; O171 12.74 5.35 20.36; H172 14.75 5.02 23.01; H173 14.71 6.34 21.83; H174 13.31 6.03 22.87; H175 15.29 4.74 20.00; H176 14.27 3.32 19.68; H177 15.32 3.35 21.11; H178 13.29 2.94 22.61; H179 11.88 4.01 22.50; H180 12.25 2.88 21.18; C181 15.99 7.41 19.15; C182 15.08 7.55 17.94; C183 15.82 7.28 16.63; C184 14.48 8.95 17.95; O185 14.02 6.60 18.04; H186 16.79 8.16 19.11; H187 15.41 7.57 20.06; H188 16.46 6.43 19.20; H189 16.40 6.37 16.69; H190 16.50 8.11 16.40; H191 15.11 7.18 15.82; H192 15.23 9.70 17.68; H193 14.10 9.17 18.95; H194 13.65 9.02 17.25"}}, {"sort": "an attack across the Si–O bond that anchors the inhibitor", "equation": "O–[C₃H₉Si]* + Hf(OtBu)₄ → O–Hf(OtBu)₃* + [C₃H₉Si]OtBu"}], "rates": {"celsius": [150, 250, 350], "gas_pressure_Pa": 10, "log10_collisions_with_a_site_per_second": [4.1, 4.0, 4.0], "the_whole_molecule": {"vibrations": "estimated", "entropy_of_adsorption_J_per_mol_K_at_250_C_and_1_bar": -249, "desorption": {"log10_prefactor_per_second_at_250_C": 20.8, "arrhenius_activation_energy_eV_at_250_C": {"r²SCAN+rVV10": 0.84, "optB88-vdW": 1.27, "HSE06-D3(BJ)": 0.89, "ωB97M-V": 1.03}, "log10_rate_constant_per_second": {"r²SCAN+rVV10": [10.8, 12.7, "at once"], "rev-vdW-DF2": [12.4, "at once", "at once"], "optB88-vdW": [5.7, 8.6, 10.6], "HSE06-D3(BJ)": [10.2, 12.2, "at once"], "ωB97M-V": [8.5, 10.9, 12.5], "spread": [6.7, null, null]}}, "log10_share_of_sites_taken_if_it_did_not_react": {"r²SCAN+rVV10": [-6.7, -8.7, -10.0], "rev-vdW-DF2": [-8.4, -10.0, -11.1], "optB88-vdW": [-1.6, -4.6, -6.6], "HSE06-D3(BJ)": [-6.1, -8.2, -9.6], "ωB97M-V": [-4.5, -6.9, -8.5], "spread": [6.8, 5.4, 4.5]}}, "reactions": [{"equation": "O–H* + Hf(OtBu)₄ → O–Hf(OtBu)₃* + tBuOH", "vibrations": "calculated and estimated", "over_its_transition_state_from_the_bound_molecule": {"log10_prefactor_per_second_at_250_C": 10.7, "arrhenius_activation_energy_eV_at_250_C": {"r²SCAN+rVV10": 0.57, "rev-vdW-DF2": 0.73, "optB88-vdW": 0.59, "HSE06-D3(BJ)": 0.71, "ωB97M-V": 0.55}, "log10_rate_constant_per_second": {"r²SCAN+rVV10": [3.9, 5.2, 6.1], "rev-vdW-DF2": [2.1, 3.8, 4.9], "optB88-vdW": [3.8, 5.1, 6.0], "HSE06-D3(BJ)": [2.3, 3.9, 5.0], "ωB97M-V": [4.2, 5.4, 6.3], "spread": [2.1, 1.6, 1.4]}}, "log10_reverse_rate_constant_per_second": {"r²SCAN+rVV10": [6.5, 7.9, 8.8], "rev-vdW-DF2": [7.3, 8.5, 9.3], "optB88-vdW": [6.9, 8.2, 9.1], "HSE06-D3(BJ)": [6.1, 7.5, 8.5], "ωB97M-V": [5.1, 6.7, 7.8], "spread": [2.2, 1.8, 1.5]}, "desorption_of_its_by_product": {"log10_rate_constant_per_second": {"r²SCAN+rVV10": ["at once", "at once", "at once"], "rev-vdW-DF2": ["at once", "at once", "at once"], "optB88-vdW": [12.2, "at once", "at once"], "HSE06-D3(BJ)": ["at once", "at once", "at once"], "ωB97M-V": [11.7, "at once", "at once"]}}, "log10_chance_that_a_colliding_molecule_reacts_before_it_leaves": {"r²SCAN+rVV10": [-6.8, -7.5, -7.9], "rev-vdW-DF2": [-10.3, -10.3, -10.3], "optB88-vdW": [-1.9, -3.5, -4.6], "HSE06-D3(BJ)": [-7.9, -8.3, -8.6], "ωB97M-V": [-4.4, -5.5, -6.2], "spread": [8.4, 6.8, 5.7]}, "log10_rate_per_site_per_second_if_it_were_the_only_reaction": {"r²SCAN+rVV10": [-2.8, -3.5, -3.9], "rev-vdW-DF2": [-6.3, -6.3, -6.3], "optB88-vdW": [2.1, 0.5, -0.6], "HSE06-D3(BJ)": [-3.8, -4.3, -4.6], "ωB97M-V": [-0.3, -1.4, -2.2], "spread": [8.4, 6.8, 5.7]}}, {"equation": "O–[C₃H₉Si]* + Hf(OtBu)₄ → O–Hf(OtBu)₃* + [C₃H₉Si]OtBu, where the inhibitor's group is in square brackets", "vibrations": "estimated", "over_its_transition_state_from_the_bound_molecule": {"log10_prefactor_per_second_at_250_C": 9.7, "log10_rate_constant_per_second": {"r²SCAN+rVV10": [-25.5, -18.8, -14.2], "rev-vdW-DF2": [-28.3, -21.1, -16.1], "optB88-vdW": [-27.0, -20.0, -15.2], "HSE06-D3(BJ)": [-29.3, -21.9, -16.8], "ωB97M-V": [-23.5, -17.1, -12.8], "spread": [5.8, 4.8, 4.0]}}, "log10_rate_per_site_per_second_if_it_were_the_only_reaction": {"r²SCAN+rVV10": [-32.2, -27.5, -24.3], "rev-vdW-DF2": [-36.7, -31.1, -27.3], "optB88-vdW": [-28.7, -24.6, -21.8], "HSE06-D3(BJ)": [-35.4, -30.1, -26.4], "ωB97M-V": [-27.9, -24.0, -21.3], "spread": [8.8, 7.1, 6.0]}}]}}, "run_times": ["annealing of the layer with the learned potential PET-MAD and D3(BJ), 2 runs (137 to 149 atoms): 374 to 556 s each on 16 vCPUs (AMD EPYC).", "search for the precursor's poses on the layer with the learned potential PET-MAD and D3(BJ), 2 runs (194 to 206 atoms): 1,008 to 1,526 s each on 16 vCPUs (AMD EPYC, Intel Xeon).", "search for the precursor's reaction in the layer with the learned potential PET-MAD and D3(BJ), 4 runs (194 to 206 atoms): 4,975 to 5,876 s each on 16 vCPUs (AMD EPYC).", "r²SCAN+rVV10 relaxation of a molecule in the DFT code, with the learned potential PET-MAD choosing the steps (57 atoms): 172 s on 16 vCPUs (AMD EPYC).", "r²SCAN+rVV10 single point of a molecule in the DFT code, with a search for lower electronic states (57 atoms): 72 s on 16 vCPUs (AMD EPYC).", "r²SCAN+rVV10 relaxation, with the learned potential PET-MAD choosing the steps, 20 runs (137 to 206 atoms): 31 to 521 s each on 16 vCPUs (AMD EPYC).", "anneals by molecular dynamics, and relaxations with a learned potential, and not DFT, 6 runs (194 to 206 atoms): 79 to 173 s each on one shared H100.", "r²SCAN+rVV10 single point, with a search for lower electronic states, 16 runs (137 to 206 atoms): 105 to 235 s each on 16 vCPUs (AMD EPYC, Intel Xeon).", "r²SCAN+rVV10 search for a saddle in the DFT code, with the learned potential PET-MAD choosing the steps, 5 runs (194 to 206 atoms): 165 to 550 s each on 16 vCPUs (AMD EPYC).", "r²SCAN+rVV10 relaxation of a molecule in the DFT code, with the learned potential PET-MAD choosing the steps, 3 runs (15 to 27 atoms): 19 to 87 s each on 8 vCPUs (AMD EPYC).", "r²SCAN+rVV10 single point of a molecule in the DFT code, with a search for lower electronic states, 3 runs (15 to 27 atoms): 23 to 80 s each on 8 vCPUs (AMD EPYC).", "rev-vdW-DF2 single point, with a search for lower electronic states, 2 runs (137 to 149 atoms): 45 to 81 s each on 16 vCPUs (AMD EPYC).", "optB88-vdW single point, with a search for lower electronic states, 2 runs (137 to 149 atoms): 61 to 64 s each on 16 vCPUs (AMD EPYC).", "HSE06-D3(BJ) single point, with a search for lower electronic states, 2 runs (137 to 149 atoms): 15 to 22 s each on one H200.", "ωB97M-V single point, with a search for lower electronic states (149 atoms): 29 s on one H200.", "rev-vdW-DF2 single point of a molecule in the DFT code, with a search for lower electronic states (57 atoms): 38 s on 16 vCPUs (AMD EPYC).", "optB88-vdW single point of a molecule in the DFT code, with a search for lower electronic states (57 atoms): 37 s on 16 vCPUs (AMD EPYC).", "HSE06-D3(BJ) single point of a molecule in the DFT code, with a search for lower electronic states, 3 runs (27 to 57 atoms): 9 to 16 s each on one H200.", "ωB97M-V single point of a molecule in the DFT code, with a search for lower electronic states, 3 runs (27 to 57 atoms): 14 to 29 s each on one H200.", "rev-vdW-DF2 single point of a molecule in the DFT code, with a search for lower electronic states, 3 runs (15 to 27 atoms): 16 to 52 s each on 8 vCPUs (AMD EPYC).", "optB88-vdW single point of a molecule in the DFT code, with a search for lower electronic states, 3 runs (15 to 27 atoms): 22 to 51 s each on 8 vCPUs (AMD EPYC).", "HSE06-D3(BJ) single point of a molecule in the DFT code, with a search for lower electronic states (15 atoms): 22 s on 8 vCPUs (AMD EPYC).", "ωB97M-V single point of a molecule in the DFT code, with a search for lower electronic states (15 atoms): 65 s on 8 vCPUs (AMD EPYC).", "rev-vdW-DF2 single points on 7 structures in the DFT code, with a search for lower electronic states, 2 runs (194 to 206 atoms): 623 to 654 s each on 16 vCPUs (AMD EPYC).", "optB88-vdW single points on 7 structures in the DFT code, with a search for lower electronic states, 2 runs (194 to 206 atoms): 586 to 768 s each on 16 vCPUs (AMD EPYC).", "HSE06-D3(BJ) single points on 7 structures in the DFT code, with a search for lower electronic states, 2 runs (194 to 206 atoms): 104 s each on one H200.", "ωB97M-V single points on 7 structures in the DFT code, with a search for lower electronic states, 2 runs (194 to 206 atoms): 284 to 334 s each on one H200.", "ωB97M-V single point, with a search for lower electronic states (137 atoms): 30 s on one H100.", "r²SCAN+rVV10 force constants by finite differences in the DFT code, 8 runs (57 to 194 atoms): 172 to 1,790 s each on 16 vCPUs (AMD EPYC)."]}